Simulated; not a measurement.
{"formula": "ScNiRhZn", "space_group": "F-43m", "property": "orbital make-up of the electronic states", "method": {"name": "r²SCAN, with Löwdin's projections of the states", "program": "our DFT code", "known_error": "In our tests on 61 crystals, our DFT code and VASP agreed within 0.05 eV on a centre and 1 point on a share nine times in ten, but another choice of orbitals often changes a share by 10 to 60% of itself, and typically moves a centre by 0.1 eV, or by 0.3 for an early metal's d and 0.7 for a metal's p."}, "notes": ["Our DFT code projects the states on free atoms' orbitals, made orthogonal by Löwdin's method, and our own script averages over energy, so counts and shares are approximate.", "A shell's centre is the mean energy of the middle 80% of its filled states, over all its element's atoms, and its marks are the means around their 10% and 90% points. Its count includes its share of the bonds, so a formally empty shell has one too.", "In our tests against measurement (in arXiv:1505.05245 and arXiv:2007.11150), r²SCAN put the d states of Zn and Cd 1.6 to 3.2 eV too high.", "Energies are from the Fermi level, and states are counted down to −12 eV, or −17 for Sc 3d and Zn 3d. A shell may have gaps between its marks, so its centre is a mean and needn't be a level. Weight in a distant band can pull a mark far out, and the centre too.", "Densities of states are of both spins, and are converged to about 5%, except beside narrow peaks and in dips. Those at the Fermi level are averaged over about 0.1 eV, so beside a steep edge they take in its tail.", "The rest of the states lies in shells that aren't named, such as most elements' outer s, or in no orbital, as between the atoms. Most metals' empty p shells aren't projected on, so their neighbours' counts and shares take in part of that weight.", "The d shell of Sc is wide enough to take in part of the neighbours' states, so its weight in the filled states and at the Fermi level can be too high."], "values": {"filled_shells": {"Sc 3d": {"electrons_per_atom": 2.0, "centre_eV": -2.77, "lower_mark_eV": -5.4, "upper_mark_eV": -0.7}, "Ni 3d": {"electrons_per_atom": 8.9, "centre_eV": -2.11, "lower_mark_eV": -3.3, "upper_mark_eV": -1.4}, "Rh 4d": {"electrons_per_atom": 8.6, "centre_eV": -2.85, "lower_mark_eV": -4.6, "upper_mark_eV": -1.6}, "Zn 3d": {"electrons_per_atom": 10.0, "centre_eV": -7.31, "lower_mark_eV": -7.4, "upper_mark_eV": -7.0}}, "states_at_the_fermi_level_per_eV_per_atom": 0.48, "mean_states_per_eV_per_atom_in_ranges_from_the_fermi_level": {"−1.5 to 0 eV": 0.47, "−0.3 to 0 eV": 0.2, "0 to 0.3 eV": 0.75, "0 to 1.5 eV": 0.6}, "shares_at_the_fermi_level_percent": {"Ni 3d": 27, "Sc 3d": 20, "Rh 4d": 16, "the rest": 35}, "states_at_the_fermi_level_per_eV_per_atom_of_its_element": {"Sc 3d": 0.4, "Ni 3d": 0.53, "Rh 4d": 0.32, "Zn 3d": 0.008}}, "structure": {"cell": {"a": 6.089}, "sites": [["Sc", "4a", 0, 0, 0], ["Ni", "4c", 0.25, 0.25, 0.25], ["Rh", "4d", 0.75, 0.75, 0.75], ["Zn", "4b", 0.5, 0.5, 0.5]], "relaxed_in": "r²SCAN", "starting_structure": "a calculated one from the Open Quantum Materials Database"}, "ground_state": {"method": "r²SCAN", "program": "our DFT code", "energy_above_hull_meV_per_atom": 51, "magnetic_order": "none"}, "notes_on_the_results": {"notes": ["Within 1.5 eV of the Fermi level the density of states, per eV and atom and averaged over about 0.1 eV, is highest (1.31) at the lower end of that range. Within 1.5 eV of the Fermi level it is lowest (0.16) at −0.25 eV."]}, "run_times": {"this_property": ["Our DFT code, r²SCAN single point with density of states (4 atoms, 10×10×10 k-mesh, 19×19×19 k-mesh for the density of states): 18 s on 4 vCPUs (AMD EPYC)."]}}